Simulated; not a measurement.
{"formula": "NiS", "space_group": "P6_3/mmc", "property": "relaxed structure and ground state", "method": {"name": "BLYP", "program": "dft", "in_general": "The crystal is relaxed with density functional theory in a plane-wave PAW code, using BLYP, a GGA functional, with spin. DFT starts from a learned potential's guess (PET-MAD or PET-OMat) where that lies near the starting structure, and from the starting structure too where the guess goes far. A few collinear magnetic orders are tried wherever a moment survives, and the relaxation keeps the starting symmetry unless such an order lowers it. All this is at 0 K, for perfectly ordered crystals, without zero-point energy, spin–orbit coupling, a Hubbard U or long-range dispersion forces.", "caveats": ["The ground state's runs didn't search the filling of the open d or f shell, so a state of lower energy, perhaps with a gap, may have been missed."]}, "values": {"volume_Å3_per_atom": 14.64, "density_g_per_cm3": 5.15, "formation_energy_eV_per_atom": -0.208, "band_gap_eV": 0.0, "magnetic_order": "antiferromagnetic", "net_spin_moment_μB_per_formula_unit": 0.0, "largest_atomic_spin_moment_μB": 0.71}, "structure": {"cell": {"a": 3.54, "c": 5.397}, "sites": [["Ni", "2a", 0, 0, 0], ["S", "2c", "1/3", "2/3", 0.25]], "relaxed_in": "BLYP", "starting_structure": "a measured one from the Crystallography Open Database", "before_relaxation": {"space_group": "P6_3/mmc", "cell": {"a": 3.439, "c": 5.351}, "sites": [["Ni", "2a", 0, 0, 0], ["S", "2c", "1/3", "2/3", 0.25]]}}, "measured": ["Measured at 300 K: a = 3.439 Å and c = 5.351 Å (Trahan et al., Physical Review B, 1970; COD 9009240). The relaxed volume is 6.9% larger."], "notes_on_the_results": {"notes": ["Relaxed NiS: space group P6_3/mmc, 4 atoms in the primitive cell, 14.64 Å³ per atom, 5.15 g/cm³", "Neighbours: Ni has 6 S at 2.45 Å and 2 Ni at 2.70 Å [NiS₆ octahedron]. S has 6 Ni at 2.45 Å.", "Formation energy: −0.208 eV per atom, from ferromagnetic fcc Ni (space group Fm-3m) and orthorhombic S₈ (space group Fddd).", "Magnetism: antiferromagnetic, with no net moment. Spins are opposed in all of the Ni–Ni pairs at 2.70 Å and in none at 3.54 Å. The spins form alternating (001) layers, 2.7 Å apart. The moments within atomic spheres, whose radii are about 0.4 of each atom's shortest bond and so grow with it, are Ni ±0.71 μB. DFT often gives a metal weak moments that the real one lacks, so these may not be real.", "This is the lowest state found from eight collinear starts. On the structure relaxed from parallel spins, rougher runs with fewer k-points give the states these energies in meV per Ni, by the share of Ni–Ni pairs that are opposed: this order (all at 2.67 Å and all at 4.42 Å), −9.4; no moments, 0. With each relaxed and with the full k-points, this state lies 14.2 meV per Ni below the state without moments.", "Band gap (BLYP): none, so it is a metal. The density of states at the Fermi level, averaged over about 0.1 eV, is 0.40 per eV per atom."]}, "run_times": {"this_calculation": ["BLYP single point, 10 runs: from 3 s (4 atoms, 245 k-points, spin-polarised) to 11 s (8 atoms, 400 k-points, spin-polarised, light settings) on 4 vCPUs (AMD EPYC), summing to 61 s.", "BLYP relaxation, 4 runs (4 atoms): from 5 s (847 k-points, 6 steps) to 12 s (4,693 k-points, 4 steps) on 4 vCPUs (AMD EPYC), summing to 34 s.", "BLYP relaxation (4 atoms, 4,332 k-points, spin-polarised, 5 steps): 15 s on 16 vCPUs (Intel Xeon).", "BLYP single point with band energies (4 atoms, 4,332 k-points, bands at 456 k-points, spin-polarised): 17 s on 16 vCPUs (Intel Xeon).", "Together these used 15 vCPU-minutes."]}}